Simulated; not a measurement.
{"material": "amorphous Zn₀.₆Sc₀.₄O₁.₀₃N₀.₁₁ on GaN", "family": "amorphous insulators on GaN and silicon carbide", "design": {"channel": "GaN", "host": "Zn", "guest": "Sc", "share": 0.4, "nitrogen": 0.1}, "what": "one periodic stack of amorphous Zn₀.₆Sc₀.₄O₁.₀₃N₀.₁₁ and GaN(0001), with two interfaces", "formula": "Ga120Sc24Zn36H18N128O69", "method": "Quenched from the melt with the learned potential PET-MAD, and partly relaxed in r²SCAN with the channel's inner planes held. The barriers use this stack's line-up, HSE06 edges for the channel, and dielectric-dependent PBE0 edges for the vibrating glass. The channel is two mirrored halves, whose backs are capped with hydrogen and face each other across a gap.", "check_against_measurements": {"summary": "Barriers for holes were compared with 18 photoemission values from three groups, mostly of simple oxides on GaN. A change of insulator within one group's values was 0.63 eV off, against 1.03 eV for predicting no change, but among the metal oxides alone it was hardly better than predicting no change. Barriers for electrons failed the same check (1.6 eV off, no better than no change), and oxynitrides, the interface's own dipole and the other properties are unchecked.", "properties": {"barrier for holes": {"bar": "missed, with an error in a change of 0.63 eV, where 0.5 was allowed and predicting no change gives 1.03", "least_change_taken_as_resolved": "0.65 eV"}}, "failed": {"barrier for electrons": "an error in a change of 1.63 eV, against a bar of 0.50 and 1.60 for predicting no change"}}, "known_limit": "Against 12 measured cases on GaN and SiC, ten of this method's conduction edges were within about 0.8 eV, as often high as low. MgO's was about 3 eV too low, and that of an oxide of Al and Ti 1.5 eV too high. So a change in the barrier for electrons between insulators was no better than predicting none.", "caveats": ["By our own rule, a cell is partly crystallised if its cations' strongest Bragg peak is over half a perfect crystal's. Glassy ones have 0.15 to 0.4 of it, and some lie between.", "The hybrid's gaps of these glasses can miss those of real films by about 2 eV either way. Silica's is 9.9 eV against a measured 8.9 (Afanas'ev and Stesmans, 2000), and MgO's barriers on GaN are 2.3 eV for holes and 0.1 for electrons, against a measured 1.2 and 2.8 (Supardan and colleagues, 2019)."], "against_photoemission": "This very pair wasn't compared. In the check's ZnO on GaN, the barrier for holes is 0.71 eV below one group's measured value. Nitrogen moves the valence edge, and this design may miss by another amount.", "quench_ps": 13.8, "partly_crystallised": false, "strongest_bragg_peak_of_the_cations": 0.39, "barriers_ev": {"electrons": 0.846, "holes": -0.317}, "r2scan_gap_at_one_k_point_ev": 1.427, "largest_force_left_ev_angstrom": 0.048, "structure_from_learned_potential": {"lattice_angstrom": [[9.567, 5.524, 0.0], [-9.567, 5.524, 0.0], [0.0, 0.0, 48.918]], "sites_fractional": [["Ga", 0.9999, 0.5044, 0.574], ["Ga", 0.167, 0.8377, 0.5742], ["Ga", 0.9999, 0.0041, 0.5738], ["Ga", 0.1664, 0.3376, 0.5737], ["Ga", 0.3341, 0.6719, 0.5738], ["Ga", 0.3307, 0.166, 0.5716], ["Ga", 0.5003, 0.5065, 0.5731], ["Ga", 0.6672, 0.8364, 0.5742], ["Ga", 0.5, 0.005, 0.5734], ["Ga", 0.6692, 0.3388, 0.5726], ["Ga", 0.8339, 0.6718, 0.5745], ["Ga", 0.8311, 0.1708, 0.5727], ["N", 0.1668, 0.6705, 0.5612], ["N", 0.3326, 1.0, 0.5599], ["N", 0.1642, 0.1705, 0.5601], ["N", 0.3325, 0.5045, 0.5607], ["N", 0.5011, 0.8374, 0.561], ["N", 0.4997, 0.3374, 0.5608], ["N", 0.6682, 0.671, 0.5607], ["N", 0.8328, 0.0032, 0.5609], ["N", 0.6653, 0.1703, 0.5599], ["N", 0.8357, 0.5067, 0.5605], ["N", 0.0003, 0.8372, 0.5612], ["N", 1.0, 0.3378, 0.5608], ["Ga", 0.1667, 0.6672, 0.5208], ["Ga", 0.3332, 0.9993, 0.5202], ["Ga", 0.1658, 0.1671, 0.5203], ["Ga", 0.3331, 0.5005, 0.5205], ["Ga", 0.5003, 0.8338, 0.5207], ["Ga", 0.5002, 0.3341, 0.5205], ["Ga", 0.6673, 0.6674, 0.5206], ["Ga", 0.8333, 0.0001, 0.5207], ["Ga", 0.6663, 0.1669, 0.5202], ["Ga", 0.8341, 0.5013, 0.5205], ["Ga", 0.0001, 0.8337, 0.5208], ["Ga", 0.0002, 0.3341, 0.5206], ["N", 0.0, 0.5, 0.5074], ["N", 0.1667, 0.8333, 0.5074], ["N", 0.0, 0.0, 0.5074], ["N", 0.1667, 0.3333, 0.5074], ["N", 0.3333, 0.6667, 0.5074], ["N", 0.3333, 0.1667, 0.5074], ["N", 0.5, 0.5, 0.5074], ["N", 0.6667, 0.8333, 0.5074], ["N", 0.5, 0.0, 0.5074], ["N", 0.6667, 0.3333, 0.5074], ["N", 0.8333, 0.6667, 0.5074], ["N", 0.8333, 0.1667, 0.5074], ["Ga", 0.0, 0.5, 0.4674], ["Ga", 0.1667, 0.8333, 0.4674], ["Ga", 0.0, 0.0, 0.4674], ["Ga", 0.1667, 0.3333, 0.4674], ["Ga", 0.3333, 0.6667, 0.4674], ["Ga", 0.3333, 0.1667, 0.4674], ["Ga", 0.5, 0.5, 0.4674], ["Ga", 0.6667, 0.8333, 0.4674], ["Ga", 0.5, 0.0, 0.4674], ["Ga", 0.6667, 0.3333, 0.4674], ["Ga", 0.8333, 0.6667, 0.4674], ["Ga", 0.8333, 0.1667, 0.4674], ["N", 0.1667, 0.6667, 0.4543], ["N", 0.3333, 1.0, 0.4543], ["N", 0.1667, 0.1667, 0.4543], ["N", 0.3333, 0.5, 0.4543], ["N", 0.5, 0.8333, 0.4543], ["N", 0.5, 0.3333, 0.4543], ["N", 0.6667, 0.6667, 0.4543], ["N", 0.8333, 1.0, 0.4543], ["N", 0.6667, 0.1667, 0.4543], ["N", 0.8333, 0.5, 0.4543], ["N", 0.0, 0.8333, 0.4543], ["N", 1.0, 0.3333, 0.4543], ["Ga", 0.1667, 0.6667, 0.4143], ["Ga", 0.3333, 1.0, 0.4143], ["Ga", 0.1667, 0.1667, 0.4143], ["Ga", 0.3333, 0.5, 0.4143], ["Ga", 0.5, 0.8333, 0.4143], ["Ga", 0.5, 0.3333, 0.4143], ["Ga", 0.6667, 0.6667, 0.4143], ["Ga", 0.8333, 1.0, 0.4143], ["Ga", 0.6667, 0.1667, 0.4143], ["Ga", 0.8333, 0.5, 0.4143], ["Ga", 0.0, 0.8333, 0.4143], ["Ga", 1.0, 0.3333, 0.4143], ["N", 0.0, 0.5, 0.4012], ["N", 0.1667, 0.8333, 0.4012], ["N", 0.0, 0.0, 0.4012], ["N", 0.1667, 0.3333, 0.4012], ["N", 0.3333, 0.6667, 0.4012], ["N", 0.3333, 0.1667, 0.4012], ["N", 0.5, 0.5, 0.4012], ["N", 0.6667, 0.8333, 0.4012], ["N", 0.5, 0.0, 0.4012], ["N", 0.6667, 0.3333, 0.4012], ["N", 0.8333, 0.6667, 0.4012], ["N", 0.8333, 0.1667, 0.4012], ["Ga", 0.0, 0.5, 0.3612], ["Ga", 0.1667, 0.8333, 0.3612], ["Ga", 0.0, 0.0, 0.3612], ["Ga", 0.1667, 0.3333, 0.3612], ["Ga", 0.3333, 0.6667, 0.3612], ["Ga", 0.3333, 0.1667, 0.3612], ["Ga", 0.5, 0.5, 0.3612], ["Ga", 0.6667, 0.8333, 0.3612], ["Ga", 0.5, 0.0, 0.3612], ["Ga", 0.6667, 0.3333, 0.3612], ["Ga", 0.8333, 0.6667, 0.3612], ["Ga", 0.8333, 0.1667, 0.3612], ["N", 0.1667, 0.6667, 0.3481], ["N", 0.3333, 1.0, 0.3481], ["N", 0.1667, 0.1667, 0.3481], ["N", 0.3333, 0.5, 0.3481], ["N", 0.5, 0.8333, 0.3481], ["N", 0.5, 0.3333, 0.3481], ["N", 0.6667, 0.6667, 0.3481], ["N", 0.8333, 1.0, 0.3481], ["N", 0.6667, 0.1667, 0.3481], ["N", 0.8333, 0.5, 0.3481], ["N", 0.0, 0.8333, 0.3481], ["N", 1.0, 0.3333, 0.3481], ["H", 0.3333, 1.0, 0.3273], ["H", 0.1667, 0.1667, 0.3273], ["H", 0.3333, 0.5, 0.3273], ["H", 0.5, 0.8333, 0.3273], ["H", 0.6667, 0.6667, 0.3273], ["H", 0.6667, 0.1667, 0.3273], ["H", 0.8333, 0.5, 0.3273], ["H", 0.0, 0.8333, 0.3273], ["H", 1.0, 0.3333, 0.3273], ["Ga", 0.9983, 0.4981, 0.9994], ["Ga", 0.1643, 0.8282, 0.0015], ["Ga", 0.0026, 0.9949, 0.9962], ["Ga", 0.1659, 0.33, 0.0015], ["Ga", 0.3308, 0.6627, 0.001], ["Ga", 0.3346, 0.1612, 0.9994], ["Ga", 0.4986, 0.4975, 0.0007], ["Ga", 0.6662, 0.8315, 0.9986], ["Ga", 0.4994, 0.9955, 0.002], ["Ga", 0.6661, 0.3347, 0.0001], ["Ga", 0.8315, 0.6664, 0.9989], ["Ga", 0.8367, 0.1626, 0.0006], ["N", 0.1645, 0.662, 0.0137], ["N", 0.3331, 0.9965, 0.0134], ["N", 0.1672, 0.1618, 0.012], ["N", 0.3322, 0.4968, 0.0136], ["N", 0.5002, 0.8294, 0.0132], ["N", 0.4978, 0.3297, 0.013], ["N", 0.6643, 0.6655, 0.0127], ["N", 0.8356, 0.9957, 0.0118], ["N", 0.6691, 0.1661, 0.0125], ["N", 0.8323, 0.4998, 0.0124], ["N", 0.9986, 0.8314, 0.0128], ["N", 0.9986, 0.331, 0.0132], ["Ga", 0.1663, 0.6659, 0.0534], ["Ga", 0.3331, 0.9998, 0.0534], ["Ga", 0.1662, 0.1649, 0.0525], ["Ga", 0.3335, 0.4997, 0.0534], ["Ga", 0.5006, 0.8325, 0.0532], ["Ga", 0.4995, 0.3327, 0.0531], ["Ga", 0.6668, 0.667, 0.0528], ["Ga", 0.8342, 0.9989, 0.0524], ["Ga", 0.6675, 0.1671, 0.0531], ["Ga", 0.8336, 0.5007, 0.0527], ["Ga", 0.9993, 0.8335, 0.0527], ["Ga", 0.9998, 0.3334, 0.0532], ["N", 0.0, 0.5, 0.0662], ["N", 0.1667, 0.8333, 0.0662], ["N", 0.0, 0.0, 0.0662], ["N", 0.1667, 0.3333, 0.0662], ["N", 0.3333, 0.6667, 0.0662], ["N", 0.3333, 0.1667, 0.0662], ["N", 0.5, 0.5, 0.0662], ["N", 0.6667, 0.8333, 0.0662], ["N", 0.5, 0.0, 0.0662], ["N", 0.6667, 0.3333, 0.0662], ["N", 0.8333, 0.6667, 0.0662], ["N", 0.8333, 0.1667, 0.0662], ["Ga", 0.0, 0.5, 0.1062], ["Ga", 0.1667, 0.8333, 0.1062], ["Ga", 0.0, 0.0, 0.1062], ["Ga", 0.1667, 0.3333, 0.1062], ["Ga", 0.3333, 0.6667, 0.1062], ["Ga", 0.3333, 0.1667, 0.1062], ["Ga", 0.5, 0.5, 0.1062], ["Ga", 0.6667, 0.8333, 0.1062], ["Ga", 0.5, 0.0, 0.1062], ["Ga", 0.6667, 0.3333, 0.1062], ["Ga", 0.8333, 0.6667, 0.1062], ["Ga", 0.8333, 0.1667, 0.1062], ["N", 0.1667, 0.6667, 0.1193], ["N", 0.3333, 1.0, 0.1193], ["N", 0.1667, 0.1667, 0.1193], ["N", 0.3333, 0.5, 0.1193], ["N", 0.5, 0.8333, 0.1193], ["N", 0.5, 0.3333, 0.1193], ["N", 0.6667, 0.6667, 0.1193], ["N", 0.8333, 1.0, 0.1193], ["N", 0.6667, 0.1667, 0.1193], ["N", 0.8333, 0.5, 0.1193], ["N", 0.0, 0.8333, 0.1193], ["N", 1.0, 0.3333, 0.1193], ["Ga", 0.1667, 0.6667, 0.1593], ["Ga", 0.3333, 1.0, 0.1593], ["Ga", 0.1667, 0.1667, 0.1593], ["Ga", 0.3333, 0.5, 0.1593], ["Ga", 0.5, 0.8333, 0.1593], ["Ga", 0.5, 0.3333, 0.1593], ["Ga", 0.6667, 0.6667, 0.1593], ["Ga", 0.8333, 1.0, 0.1593], ["Ga", 0.6667, 0.1667, 0.1593], ["Ga", 0.8333, 0.5, 0.1593], ["Ga", 0.0, 0.8333, 0.1593], ["Ga", 1.0, 0.3333, 0.1593], ["N", 0.0, 0.5, 0.1724], ["N", 0.1667, 0.8333, 0.1724], ["N", 0.0, 0.0, 0.1724], ["N", 0.1667, 0.3333, 0.1724], ["N", 0.3333, 0.6667, 0.1724], ["N", 0.3333, 0.1667, 0.1724], ["N", 0.5, 0.5, 0.1724], ["N", 0.6667, 0.8333, 0.1724], ["N", 0.5, 0.0, 0.1724], ["N", 0.6667, 0.3333, 0.1724], ["N", 0.8333, 0.6667, 0.1724], ["N", 0.8333, 0.1667, 0.1724], ["Ga", 0.0, 0.5, 0.2124], ["Ga", 0.1667, 0.8333, 0.2124], ["Ga", 0.0, 0.0, 0.2124], ["Ga", 0.1667, 0.3333, 0.2124], ["Ga", 0.3333, 0.6667, 0.2124], ["Ga", 0.3333, 0.1667, 0.2124], ["Ga", 0.5, 0.5, 0.2124], ["Ga", 0.6667, 0.8333, 0.2124], ["Ga", 0.5, 0.0, 0.2124], ["Ga", 0.6667, 0.3333, 0.2124], ["Ga", 0.8333, 0.6667, 0.2124], ["Ga", 0.8333, 0.1667, 0.2124], ["N", 0.1667, 0.6667, 0.2255], ["N", 0.3333, 1.0, 0.2255], ["N", 0.1667, 0.1667, 0.2255], ["N", 0.3333, 0.5, 0.2255], ["N", 0.5, 0.8333, 0.2255], ["N", 0.5, 0.3333, 0.2255], ["N", 0.6667, 0.6667, 0.2255], ["N", 0.8333, 1.0, 0.2255], ["N", 0.6667, 0.1667, 0.2255], ["N", 0.8333, 0.5, 0.2255], ["N", 0.0, 0.8333, 0.2255], ["N", 1.0, 0.3333, 0.2255], ["H", 0.3333, 1.0, 0.2463], ["H", 0.1667, 0.1667, 0.2463], ["H", 0.3333, 0.5, 0.2463], ["H", 0.5, 0.8333, 0.2463], ["H", 0.6667, 0.6667, 0.2463], ["H", 0.6667, 0.1667, 0.2463], ["H", 0.8333, 0.5, 0.2463], ["H", 0.0, 0.8333, 0.2463], ["H", 1.0, 0.3333, 0.2463], ["N", 0.3325, 0.5363, 0.6693], ["O", 0.1949, 0.8515, 0.7239], ["Sc", 0.1559, 0.6622, 0.9374], ["O", 0.3642, 0.3773, 0.8057], ["Zn", 0.7084, 0.4622, 0.8833], ["Sc", 0.0872, 0.6784, 0.7483], ["O", 0.5063, 0.2905, 0.8858], ["O", 0.002, 0.5101, 0.6126], ["O", 0.3192, 0.3197, 0.9208], ["O", 0.9648, 0.9788, 0.7908], ["Sc", 0.3331, 0.8487, 0.6367], ["Sc", 0.3266, 0.4977, 0.9393], ["Sc", 0.9988, 0.6731, 0.6381], ["O", 0.3104, 0.1492, 0.6086], ["O", 0.4944, 0.4907, 0.9624], ["Zn", 0.5463, 0.0177, 0.6828], ["O", 0.8024, 0.8921, 0.8469], ["Zn", 0.9849, 0.3396, 0.7913], ["Zn", 0.9047, 0.8041, 0.7756], ["Sc", 0.086, 0.6474, 0.8141], ["N", 0.8572, 0.5206, 0.8583], ["Zn", 0.5273, 0.3497, 0.7306], ["O", 0.8214, 0.6819, 0.9619], ["Sc", 0.3811, 0.2052, 0.6784], ["Sc", 0.0122, 0.3364, 0.9408], ["Sc", 0.6739, 0.9696, 0.8413], ["O", 0.0423, 0.7174, 0.9145], ["Zn", 0.3399, 0.3275, 0.6233], ["N", 0.679, 0.1975, 0.6644], ["O", 0.004, 0.8449, 0.6567], ["O", 0.5052, 0.8626, 0.6564], ["O", 0.7833, 0.8284, 0.9113], ["Zn", 0.0203, 0.6508, 0.8783], ["Sc", 0.9821, 0.9461, 0.8303], ["O", 0.0053, 0.493, 0.9618], ["O", 0.554, 0.4117, 0.6934], ["Zn", 0.6705, 0.0047, 0.6312], ["O", 0.4976, 0.5183, 0.6114], ["Sc", 0.6676, 0.6668, 0.9369], ["O", 0.552, 0.8498, 0.871], ["O", 0.3596, 0.1775, 0.7182], ["Zn", 0.6789, 0.7649, 0.8761], ["O", 0.6658, 0.8346, 0.6125], ["Zn", 0.3704, 0.7908, 0.8827], ["O", 0.8344, 0.0187, 0.6553], ["Zn", 0.8432, 0.1647, 0.6799], ["Zn", 0.7183, 0.3715, 0.6886], ["Zn", 0.2093, 0.5952, 0.6894], ["Sc", 0.8315, 0.8468, 0.6398], ["Zn", 0.1062, 0.2217, 0.8839], ["Zn", 0.1841, 0.5012, 0.8543], ["O", 0.5749, 0.9485, 0.8064], ["Zn", 0.1773, 0.1668, 0.9447], ["Zn", 0.7315, 0.5423, 0.8312], ["Sc", 0.7689, 0.4888, 0.7701], ["O", 0.825, 0.5022, 0.6565], ["Sc", 0.6325, 0.1608, 0.8038], ["O", 0.5245, 0.1494, 0.7667], ["Zn", 0.166, 0.8336, 0.6858], ["O", 0.3513, 0.8378, 0.9203], ["O", 0.0706, 0.8247, 0.8235], ["O", 0.5004, 0.0117, 0.6116], ["Sc", 0.456, 0.4589, 0.887], ["O", 0.6649, 0.3697, 0.8062], ["O", 0.2047, 0.1848, 0.6608], ["O", 0.4786, 0.6182, 0.9136], ["Zn", 0.1862, 0.3443, 0.6676], ["O", 0.7519, 0.648, 0.7975], ["Zn", 0.5386, 0.183, 0.631], ["O", 0.5222, 0.0254, 0.7203], ["O", 0.825, 0.1772, 0.6107], ["O", 0.8358, 0.1598, 0.9605], ["O", 0.8659, 0.2048, 0.7174], ["O", 0.1599, 0.4949, 0.9195], ["O", 0.3359, 0.682, 0.6126], ["O", 0.555, 0.4402, 0.7639], ["O", 0.9813, 0.1774, 0.913], ["O", 0.1708, 0.3423, 0.6124], ["Sc", 0.8396, 0.3404, 0.6361], ["N", 0.0129, 0.9947, 0.9567], ["O", 0.646, 0.3173, 0.9619], ["Zn", 0.8736, 0.367, 0.8429], ["O", 0.2381, 0.7809, 0.785], ["O", 0.2023, 0.6822, 0.8624], ["O", 0.3431, 0.1482, 0.9601], ["N", 0.1685, 0.693, 0.6608], ["O", 0.6624, 0.8393, 0.9595], ["O", 0.2663, 0.3966, 0.868], ["O", 0.1072, 0.1252, 0.851], ["Sc", 0.1623, 0.0118, 0.635], ["Zn", 0.2525, 0.9613, 0.8063], ["Zn", 0.0329, 0.3481, 0.7339], ["O", 0.506, 0.995, 0.9634], ["Zn", 0.4933, 0.5306, 0.6817], ["O", 0.725, 0.3706, 0.7297], ["O", 0.4259, 0.6371, 0.7814], ["O", 0.2563, 0.0873, 0.7732], ["Zn", 0.113, 0.1403, 0.7717], ["N", 0.0568, 0.4463, 0.825], ["Zn", 0.488, 0.8208, 0.944], ["Sc", 0.6988, 0.1823, 0.7403], ["O", 0.8311, 0.6755, 0.613], ["O", 0.4905, 0.3209, 0.6454], ["O", 0.6531, 0.6666, 0.6562], ["Zn", 0.2765, 0.4551, 0.7789], ["Zn", 0.4592, 0.1865, 0.8552], ["Zn", 0.2479, 0.2826, 0.8337], ["O", 0.7959, 0.2359, 0.7768], ["Zn", 0.3327, 0.9723, 0.9464], ["Sc", 0.5004, 0.3358, 0.939], ["Sc", 0.6642, 0.5061, 0.6343], ["Zn", 0.5649, 0.5923, 0.7878], ["Zn", 0.9858, 0.1704, 0.6284], ["O", 0.7387, 0.1735, 0.8402], ["O", 0.1666, 0.8209, 0.9638], ["O", 0.3298, 0.6578, 0.9631], ["Zn", 0.4205, 0.8, 0.7902], ["O", 0.1662, 0.8417, 0.6128], ["O", 0.0055, 0.3242, 0.6569], ["O", 0.9063, 0.683, 0.7495], ["O", 0.9741, 0.5445, 0.7816], ["O", 0.3218, 0.0076, 0.6614], ["Sc", 0.8548, 0.9958, 0.9352], ["O", 0.1613, 0.3291, 0.9633], ["O", 0.6889, 0.3523, 0.6102], ["Zn", 0.6702, 0.1663, 0.9551], ["O", 0.113, 0.5441, 0.7236], ["N", 0.4203, 0.1155, 0.8215], ["O", 0.9961, 0.0052, 0.6125], ["O", 0.6121, 0.5727, 0.8612], ["Sc", 0.3557, 0.0302, 0.7408], ["Zn", 0.169, 0.5204, 0.6316], ["Sc", 0.4957, 0.6852, 0.6369], ["O", 0.638, 0.4967, 0.9163], ["Zn", 0.9955, 0.8141, 0.9428], ["Sc", 0.445, 0.2601, 0.79], ["N", 0.1089, 0.3086, 0.7658]]}, "structure_after_r2scan": {"lattice_angstrom": [[9.567, 5.524, 0.0], [-9.567, 5.524, 0.0], [0.0, 0.0, 48.918]], "sites_fractional": [["Ga", 0.9998, 0.5038, 0.5748], ["Ga", 0.1664, 0.8366, 0.5748], ["Ga", 0.9997, 0.0036, 0.5742], ["Ga", 0.1664, 0.3368, 0.5742], ["Ga", 0.3333, 0.6709, 0.5742], ["Ga", 0.33, 0.1649, 0.5723], ["Ga", 0.4997, 0.5054, 0.5734], ["Ga", 0.6665, 0.8355, 0.5743], ["Ga", 0.4995, 0.0042, 0.5738], ["Ga", 0.6686, 0.3376, 0.5729], ["Ga", 0.8333, 0.6703, 0.5748], ["Ga", 0.8309, 0.1701, 0.5729], ["N", 0.1663, 0.6699, 0.5613], ["N", 0.332, 0.9993, 0.5601], ["N", 0.1643, 0.1698, 0.5603], ["N", 0.3322, 0.504, 0.5608], ["N", 0.5004, 0.8367, 0.5611], ["N", 0.4992, 0.3362, 0.5609], ["N", 0.6677, 0.6702, 0.5607], ["N", 0.8326, 0.0026, 0.5609], ["N", 0.6648, 0.1694, 0.56], ["N", 0.8355, 0.5055, 0.5607], ["N", 0.0002, 0.8366, 0.5614], ["N", 0.0001, 0.3375, 0.561], ["Ga", 0.1666, 0.6672, 0.5211], ["Ga", 0.333, 0.9993, 0.5205], ["Ga", 0.1659, 0.1671, 0.5206], ["Ga", 0.333, 0.5005, 0.5208], ["Ga", 0.5002, 0.8338, 0.521], ["Ga", 0.5, 0.3339, 0.5208], ["Ga", 0.6673, 0.6673, 0.5208], ["Ga", 0.8333, 0.0001, 0.5209], ["Ga", 0.6661, 0.1668, 0.5204], ["Ga", 0.8342, 0.5013, 0.5208], ["Ga", 0.0001, 0.8337, 0.5211], ["Ga", 0.0004, 0.3343, 0.5209], ["N", 0.0, 0.5, 0.5074], ["N", 0.1667, 0.8333, 0.5074], ["N", 0.0, 0.0, 0.5074], ["N", 0.1667, 0.3333, 0.5074], ["N", 0.3333, 0.6667, 0.5074], ["N", 0.3333, 0.1667, 0.5074], ["N", 0.5, 0.5, 0.5074], ["N", 0.6667, 0.8333, 0.5074], ["N", 0.5, 0.0, 0.5074], ["N", 0.6667, 0.3333, 0.5074], ["N", 0.8333, 0.6667, 0.5074], ["N", 0.8333, 0.1667, 0.5074], ["Ga", 0.0, 0.5, 0.4674], ["Ga", 0.1667, 0.8333, 0.4674], ["Ga", 0.0, 0.0, 0.4674], ["Ga", 0.1667, 0.3333, 0.4674], ["Ga", 0.3333, 0.6667, 0.4674], ["Ga", 0.3333, 0.1667, 0.4674], ["Ga", 0.5, 0.5, 0.4674], ["Ga", 0.6667, 0.8333, 0.4674], ["Ga", 0.5, 0.0, 0.4674], ["Ga", 0.6667, 0.3333, 0.4674], ["Ga", 0.8333, 0.6667, 0.4674], ["Ga", 0.8333, 0.1667, 0.4674], ["N", 0.1667, 0.6667, 0.4543], ["N", 0.3333, 1.0, 0.4543], ["N", 0.1667, 0.1667, 0.4543], ["N", 0.3333, 0.5, 0.4543], ["N", 0.5, 0.8333, 0.4543], ["N", 0.5, 0.3333, 0.4543], ["N", 0.6667, 0.6667, 0.4543], ["N", 0.8333, 1.0, 0.4543], ["N", 0.6667, 0.1667, 0.4543], ["N", 0.8333, 0.5, 0.4543], ["N", 0.0, 0.8333, 0.4543], ["N", 1.0, 0.3333, 0.4543], ["Ga", 0.1667, 0.6667, 0.4143], ["Ga", 0.3333, 1.0, 0.4143], ["Ga", 0.1667, 0.1667, 0.4143], ["Ga", 0.3333, 0.5, 0.4143], ["Ga", 0.5, 0.8333, 0.4143], ["Ga", 0.5, 0.3333, 0.4143], ["Ga", 0.6667, 0.6667, 0.4143], ["Ga", 0.8333, 1.0, 0.4143], ["Ga", 0.6667, 0.1667, 0.4143], ["Ga", 0.8333, 0.5, 0.4143], ["Ga", 0.0, 0.8333, 0.4143], ["Ga", 1.0, 0.3333, 0.4143], ["N", 0.0, 0.5, 0.4012], ["N", 0.1667, 0.8333, 0.4012], ["N", 0.0, 0.0, 0.4012], ["N", 0.1667, 0.3333, 0.4012], ["N", 0.3333, 0.6667, 0.4012], ["N", 0.3333, 0.1667, 0.4012], ["N", 0.5, 0.5, 0.4012], ["N", 0.6667, 0.8333, 0.4012], ["N", 0.5, 0.0, 0.4012], ["N", 0.6667, 0.3333, 0.4012], ["N", 0.8333, 0.6667, 0.4012], ["N", 0.8333, 0.1667, 0.4012], ["Ga", 0.0, 0.5, 0.3612], ["Ga", 0.1667, 0.8333, 0.3612], ["Ga", 0.0, 0.0, 0.3612], ["Ga", 0.1667, 0.3333, 0.3612], ["Ga", 0.3333, 0.6667, 0.3612], ["Ga", 0.3333, 0.1667, 0.3612], ["Ga", 0.5, 0.5, 0.3612], ["Ga", 0.6667, 0.8333, 0.3612], ["Ga", 0.5, 0.0, 0.3612], ["Ga", 0.6667, 0.3333, 0.3612], ["Ga", 0.8333, 0.6667, 0.3612], ["Ga", 0.8333, 0.1667, 0.3612], ["N", 0.1667, 0.6667, 0.3481], ["N", 0.3333, 1.0, 0.3481], ["N", 0.1667, 0.1667, 0.3481], ["N", 0.3333, 0.5, 0.3481], ["N", 0.5, 0.8333, 0.3481], ["N", 0.5, 0.3333, 0.3481], ["N", 0.6667, 0.6667, 0.3481], ["N", 0.8333, 1.0, 0.3481], ["N", 0.6667, 0.1667, 0.3481], ["N", 0.8333, 0.5, 0.3481], ["N", 0.0, 0.8333, 0.3481], ["N", 1.0, 0.3333, 0.3481], ["H", 0.3333, 1.0, 0.3273], ["H", 0.1667, 0.1667, 0.3273], ["H", 0.3333, 0.5, 0.3273], ["H", 0.5, 0.8333, 0.3273], ["H", 0.6667, 0.6667, 0.3273], ["H", 0.6667, 0.1667, 0.3273], ["H", 0.8333, 0.5, 0.3273], ["H", 0.0, 0.8333, 0.3273], ["H", 1.0, 0.3333, 0.3273], ["Ga", 0.9998, 0.4981, 0.9988], ["Ga", 0.1656, 0.8279, 0.0013], ["Ga", 0.0045, 0.9952, 0.996], ["Ga", 0.1671, 0.3304, 0.0008], ["Ga", 0.3317, 0.6622, 0.0004], ["Ga", 0.3362, 0.1609, 0.999], ["Ga", 0.5001, 0.4975, 0.0001], ["Ga", 0.6671, 0.8314, 0.9982], ["Ga", 0.5001, 0.9949, 0.002], ["Ga", 0.6673, 0.3345, 1.0], ["Ga", 0.833, 0.6667, 0.9989], ["Ga", 0.8385, 0.1628, 0.0003], ["N", 0.1658, 0.6615, 0.0136], ["N", 0.3342, 0.9964, 0.0135], ["N", 0.1691, 0.1627, 0.0119], ["N", 0.3335, 0.4968, 0.0133], ["N", 0.5009, 0.8287, 0.0131], ["N", 0.4992, 0.3298, 0.0129], ["N", 0.6655, 0.6656, 0.0127], ["N", 0.8367, 0.9957, 0.0117], ["N", 0.6704, 0.1657, 0.0125], ["N", 0.8341, 0.4998, 0.0123], ["N", 0.0005, 0.8316, 0.0129], ["N", 0.0001, 0.3311, 0.013], ["Ga", 0.1664, 0.6657, 0.0531], ["Ga", 0.3331, 0.9998, 0.0533], ["Ga", 0.1666, 0.1653, 0.0522], ["Ga", 0.3335, 0.4996, 0.0531], ["Ga", 0.5005, 0.8322, 0.053], ["Ga", 0.4995, 0.3328, 0.0529], ["Ga", 0.6668, 0.6669, 0.0526], ["Ga", 0.8342, 0.9988, 0.0522], ["Ga", 0.6678, 0.1671, 0.0529], ["Ga", 0.8339, 0.5007, 0.0525], ["Ga", 0.9996, 0.8336, 0.0526], ["Ga", 0.0, 0.3335, 0.053], ["N", 0.0, 0.5, 0.0662], ["N", 0.1667, 0.8333, 0.0662], ["N", 0.0, 0.0, 0.0662], ["N", 0.1667, 0.3333, 0.0662], ["N", 0.3333, 0.6667, 0.0662], ["N", 0.3333, 0.1667, 0.0662], ["N", 0.5, 0.5, 0.0662], ["N", 0.6667, 0.8333, 0.0662], ["N", 0.5, 0.0, 0.0662], ["N", 0.6667, 0.3333, 0.0662], ["N", 0.8333, 0.6667, 0.0662], ["N", 0.8333, 0.1667, 0.0662], ["Ga", 0.0, 0.5, 0.1062], ["Ga", 0.1667, 0.8333, 0.1062], ["Ga", 0.0, 0.0, 0.1062], ["Ga", 0.1667, 0.3333, 0.1062], ["Ga", 0.3333, 0.6667, 0.1062], ["Ga", 0.3333, 0.1667, 0.1062], ["Ga", 0.5, 0.5, 0.1062], ["Ga", 0.6667, 0.8333, 0.1062], ["Ga", 0.5, 0.0, 0.1062], ["Ga", 0.6667, 0.3333, 0.1062], ["Ga", 0.8333, 0.6667, 0.1062], ["Ga", 0.8333, 0.1667, 0.1062], ["N", 0.1667, 0.6667, 0.1193], ["N", 0.3333, 1.0, 0.1193], ["N", 0.1667, 0.1667, 0.1193], ["N", 0.3333, 0.5, 0.1193], ["N", 0.5, 0.8333, 0.1193], ["N", 0.5, 0.3333, 0.1193], ["N", 0.6667, 0.6667, 0.1193], ["N", 0.8333, 1.0, 0.1193], ["N", 0.6667, 0.1667, 0.1193], ["N", 0.8333, 0.5, 0.1193], ["N", 0.0, 0.8333, 0.1193], ["N", 1.0, 0.3333, 0.1193], ["Ga", 0.1667, 0.6667, 0.1593], ["Ga", 0.3333, 1.0, 0.1593], ["Ga", 0.1667, 0.1667, 0.1593], ["Ga", 0.3333, 0.5, 0.1593], ["Ga", 0.5, 0.8333, 0.1593], ["Ga", 0.5, 0.3333, 0.1593], ["Ga", 0.6667, 0.6667, 0.1593], ["Ga", 0.8333, 1.0, 0.1593], ["Ga", 0.6667, 0.1667, 0.1593], ["Ga", 0.8333, 0.5, 0.1593], ["Ga", 0.0, 0.8333, 0.1593], ["Ga", 1.0, 0.3333, 0.1593], ["N", 0.0, 0.5, 0.1724], ["N", 0.1667, 0.8333, 0.1724], ["N", 0.0, 0.0, 0.1724], ["N", 0.1667, 0.3333, 0.1724], ["N", 0.3333, 0.6667, 0.1724], ["N", 0.3333, 0.1667, 0.1724], ["N", 0.5, 0.5, 0.1724], ["N", 0.6667, 0.8333, 0.1724], ["N", 0.5, 0.0, 0.1724], ["N", 0.6667, 0.3333, 0.1724], ["N", 0.8333, 0.6667, 0.1724], ["N", 0.8333, 0.1667, 0.1724], ["Ga", 0.0, 0.5, 0.2124], ["Ga", 0.1667, 0.8333, 0.2124], ["Ga", 0.0, 0.0, 0.2124], ["Ga", 0.1667, 0.3333, 0.2124], ["Ga", 0.3333, 0.6667, 0.2124], ["Ga", 0.3333, 0.1667, 0.2124], ["Ga", 0.5, 0.5, 0.2124], ["Ga", 0.6667, 0.8333, 0.2124], ["Ga", 0.5, 0.0, 0.2124], ["Ga", 0.6667, 0.3333, 0.2124], ["Ga", 0.8333, 0.6667, 0.2124], ["Ga", 0.8333, 0.1667, 0.2124], ["N", 0.1667, 0.6667, 0.2255], ["N", 0.3333, 1.0, 0.2255], ["N", 0.1667, 0.1667, 0.2255], ["N", 0.3333, 0.5, 0.2255], ["N", 0.5, 0.8333, 0.2255], ["N", 0.5, 0.3333, 0.2255], ["N", 0.6667, 0.6667, 0.2255], ["N", 0.8333, 1.0, 0.2255], ["N", 0.6667, 0.1667, 0.2255], ["N", 0.8333, 0.5, 0.2255], ["N", 0.0, 0.8333, 0.2255], ["N", 1.0, 0.3333, 0.2255], ["H", 0.3333, 1.0, 0.2463], ["H", 0.1667, 0.1667, 0.2463], ["H", 0.3333, 0.5, 0.2463], ["H", 0.5, 0.8333, 0.2463], ["H", 0.6667, 0.6667, 0.2463], ["H", 0.6667, 0.1667, 0.2463], ["H", 0.8333, 0.5, 0.2463], ["H", 0.0, 0.8333, 0.2463], ["H", 1.0, 0.3333, 0.2463], ["N", 0.3308, 0.5313, 0.6683], ["O", 0.2073, 0.8428, 0.7275], ["Sc", 0.1587, 0.6636, 0.937], ["O", 0.3444, 0.3522, 0.8073], ["Zn", 0.715, 0.4565, 0.8844], ["Sc", 0.1012, 0.6679, 0.7518], ["O", 0.5094, 0.2825, 0.8883], ["O", 0.0025, 0.5098, 0.6132], ["O", 0.3248, 0.3184, 0.9218], ["O", 0.9708, 0.9647, 0.7904], ["Sc", 0.3325, 0.8473, 0.637], ["Sc", 0.3301, 0.4956, 0.9386], ["Sc", 0.9974, 0.6729, 0.6394], ["O", 0.3099, 0.1473, 0.6093], ["O", 0.4971, 0.4909, 0.9622], ["Zn", 0.5493, 0.0155, 0.6834], ["O", 0.8069, 0.8783, 0.8467], ["Zn", 0.9984, 0.3519, 0.7921], ["Zn", 0.916, 0.7884, 0.7765], ["Sc", 0.1105, 0.6487, 0.8187], ["N", 0.8662, 0.5092, 0.8596], ["Zn", 0.5302, 0.3487, 0.7325], ["O", 0.8248, 0.6838, 0.9622], ["Sc", 0.38, 0.202, 0.6805], ["Sc", 0.0136, 0.3358, 0.9396], ["Sc", 0.6866, 0.964, 0.8413], ["O", 0.0491, 0.7261, 0.9146], ["Zn", 0.3392, 0.3253, 0.6245], ["N", 0.6778, 0.195, 0.6643], ["O", 0.9966, 0.8423, 0.6554], ["O", 0.5042, 0.8596, 0.6564], ["O", 0.7863, 0.827, 0.9115], ["Zn", 0.0199, 0.6553, 0.8789], ["Sc", 0.9897, 0.9397, 0.8302], ["O", 0.0098, 0.4932, 0.9614], ["O", 0.5504, 0.4085, 0.6951], ["Zn", 0.6691, 0.0046, 0.6317], ["O", 0.4965, 0.5152, 0.6114], ["Sc", 0.6692, 0.664, 0.9368], ["O", 0.5603, 0.8482, 0.8711], ["O", 0.3623, 0.1728, 0.72], ["Zn", 0.6834, 0.7567, 0.876], ["O", 0.6635, 0.8334, 0.6123], ["Zn", 0.3815, 0.8005, 0.8821], ["O", 0.8333, 0.0188, 0.6552], ["Zn", 0.8422, 0.1618, 0.6808], ["Zn", 0.7172, 0.37, 0.6893], ["Zn", 0.2066, 0.5838, 0.6903], ["Sc", 0.828, 0.8453, 0.6399], ["Zn", 0.0967, 0.2072, 0.8817], ["Zn", 0.1851, 0.507, 0.8652], ["O", 0.5939, 0.9465, 0.8058], ["Zn", 0.18, 0.166, 0.9442], ["Zn", 0.7395, 0.5344, 0.8329], ["Sc", 0.7794, 0.4648, 0.7732], ["O", 0.8227, 0.4994, 0.6569], ["Sc", 0.6399, 0.1581, 0.8057], ["O", 0.5318, 0.1431, 0.7687], ["Zn", 0.194, 0.828, 0.6897], ["O", 0.3557, 0.8393, 0.9201], ["O", 0.0823, 0.8177, 0.8256], ["O", 0.4994, 0.011, 0.6119], ["Sc", 0.4555, 0.4485, 0.8863], ["O", 0.6653, 0.361, 0.8094], ["O", 0.2025, 0.1793, 0.6621], ["O", 0.482, 0.6141, 0.9133], ["Zn", 0.1832, 0.3381, 0.6684], ["O", 0.7661, 0.6378, 0.7989], ["Zn", 0.5352, 0.1812, 0.632], ["O", 0.5253, 0.0237, 0.7208], ["O", 0.8249, 0.1766, 0.6106], ["O", 0.8389, 0.1606, 0.9604], ["O", 0.8664, 0.1971, 0.7183], ["O", 0.1604, 0.4964, 0.9178], ["O", 0.3342, 0.6803, 0.6127], ["O", 0.5621, 0.4279, 0.7669], ["O", 0.982, 0.1751, 0.9126], ["O", 0.1706, 0.3395, 0.6127], ["Sc", 0.838, 0.3382, 0.6364], ["N", 0.0159, 0.9964, 0.9568], ["O", 0.6495, 0.316, 0.9621], ["Zn", 0.8942, 0.3585, 0.8457], ["O", 0.2538, 0.773, 0.7883], ["O", 0.207, 0.6903, 0.863], ["O", 0.346, 0.1458, 0.9603], ["N", 0.1692, 0.69, 0.662], ["O", 0.6637, 0.8389, 0.9594], ["O", 0.2651, 0.3911, 0.871], ["O", 0.0979, 0.1268, 0.8479], ["Sc", 0.1597, 0.0088, 0.6362], ["Zn", 0.265, 0.955, 0.8087], ["Zn", 0.0342, 0.3345, 0.7354], ["O", 0.5077, 0.9927, 0.9636], ["Zn", 0.4914, 0.5266, 0.682], ["O", 0.7228, 0.3614, 0.7294], ["O", 0.4439, 0.6314, 0.7805], ["O", 0.2637, 0.0784, 0.776], ["Zn", 0.1219, 0.1358, 0.7746], ["N", 0.0841, 0.426, 0.8299], ["Zn", 0.4899, 0.8195, 0.9437], ["Sc", 0.6996, 0.178, 0.7411], ["O", 0.8284, 0.6714, 0.6129], ["O", 0.4887, 0.3196, 0.6468], ["O", 0.6504, 0.6635, 0.6562], ["Zn", 0.293, 0.4479, 0.7782], ["Zn", 0.4617, 0.1773, 0.8575], ["Zn", 0.1906, 0.317, 0.8303], ["O", 0.8053, 0.2668, 0.777], ["Zn", 0.335, 0.9713, 0.946], ["Sc", 0.5043, 0.3317, 0.9381], ["Sc", 0.6625, 0.5038, 0.6346], ["Zn", 0.5863, 0.5932, 0.7873], ["Zn", 0.9851, 0.1693, 0.6287], ["O", 0.7567, 0.168, 0.8403], ["O", 0.1697, 0.8199, 0.9639], ["O", 0.3311, 0.6559, 0.9626], ["Zn", 0.438, 0.7932, 0.791], ["O", 0.1657, 0.8391, 0.6133], ["O", 0.0039, 0.3226, 0.6571], ["O", 0.9165, 0.6599, 0.7519], ["O", 0.9946, 0.5403, 0.7868], ["O", 0.3201, 0.003, 0.6626], ["Sc", 0.8562, 0.9947, 0.935], ["O", 0.1612, 0.3294, 0.9628], ["O", 0.6862, 0.3495, 0.6105], ["Zn", 0.6712, 0.1635, 0.9553], ["O", 0.1194, 0.5339, 0.7253], ["N", 0.4344, 0.1031, 0.8241], ["O", 0.9962, 0.0054, 0.6125], ["O", 0.6193, 0.5643, 0.8622], ["Sc", 0.3625, 0.0287, 0.7436], ["Zn", 0.1687, 0.5187, 0.6331], ["Sc", 0.4932, 0.6823, 0.6372], ["O", 0.645, 0.4954, 0.917], ["Zn", 0.9984, 0.8175, 0.9427], ["Sc", 0.4453, 0.2549, 0.7942], ["N", 0.1149, 0.3036, 0.7674]]}, "definitions": "The barrier for holes is the channel's valence edge less the insulator's, and that for electrons is the insulator's conduction edge less the channel's. By our own rule, the glass's valence edge passes over one filled level for every 20 anions, which in oxides usually puts it 0.2 to 0.7 eV under the highest, and with nitrogen can put it further. Its conduction edge passes over up to as many empty levels that are spread over fewer than ten atoms.", "run_times": ["r²SCAN and HSE06 on the channel's crystal (4 atoms): 11 s on 16 vCPUs (Intel Xeon).", "melt, quench and vibrations of the glass with PET-MAD, 6 runs (124 atoms): 908 to 1,030 s each on 4 vCPUs (Intel Xeon).", "r²SCAN relaxation of the glass in the DFT code, 6 runs (124 atoms): 237 to 978 s each on 16 vCPUs (Intel Xeon).", "levels of the glass in the DFT code, once with HSE06 and twice with dielectric-dependent PBE0, 6 runs (124 atoms): 455 to 862 s each on 16 vCPUs (AMD EPYC, Intel Xeon).", "melt and quench of the insulator on the channel with PET-MAD, 10 runs (305 atoms): 1,320 to 2,034 s each on 16 vCPUs (AMD EPYC).", "r²SCAN relaxation of the stack in the DFT code, 10 runs (395 atoms): 341 to 749 s each on 16 vCPUs (AMD EPYC, Intel Xeon)."]}